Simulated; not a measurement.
{"series": "The ions of RhOBrₙ, in the gas", "what_changes": "the number of Br ligands, n", "about": "These values are gathered from the members' own records, and the series may have further members that aren't given here. A pair of members is compared in the methods that have both. The methods disagree on it if two put it in opposite orders, each by more than any stated margin, and it's otherwise too close to tell if one is within that margin. Signs are counted likewise. A percentage is null where the mean size is within the margin. Agreement between methods doesn't show that they're right.", "quantities": [{"quantity": "the vertical ionisation energy, in eV", "methods_and_checks": ["Single points in PySCF, in a triple-zeta basis with diffuse functions (quadruple zeta for CCSD(T)), on ωB97X-D3(BJ) structures, with a shared spin–orbit shift and, unless the value is vertical, zero-point energy. A member may never have been made. The check that follows covers only the members that are marked as within it. On 24 measured vertical ionisation energies of transition metals' compounds (d⁰ and d¹⁰ halides and oxides, metallocenes and two carbonyls), ωB97M-V is off by a mean of 0.22 eV (2.3%), which passes the limit of 5% that was set beforehand, as do its trends."], "members": [{"member": "RhO", "ωB97M-V": 8.67, "PBE0-D3(BJ)": 8.81, "r²SCAN-D4": 8.86, "B2GP-PLYP-D3(BJ)": 8.89, "CCSD(T)": 8.65}, {"member": "RhOBr", "note": "In ωB97M-V, RhOBr⁺ at the neutral's structure is a mixture of spins (⟨S²⟩ is 1.57, against 0.75 for a pure doublet), and no energy is corrected for that.", "ωB97M-V": 9.88, "PBE0-D3(BJ)": 9.76, "r²SCAN-D4": 9.54, "B2GP-PLYP-D3(BJ)": 10.14, "CCSD(T)": 9.84}, {"member": "RhOBr2", "ωB97M-V": 10.19, "PBE0-D3(BJ)": 9.88, "r²SCAN-D4": 9.58, "B2GP-PLYP-D3(BJ)": 9.8, "CCSD(T)": 9.93}], "agreement": {"margin": 0.05, "all methods": {"on_each_member's_sign": {"agree": 3, "disagree": 0}, "on_each_pair's_order": {"agree": 2, "disagree": 1}}, "PBE0-D3(BJ) against ωB97M-V": {"on_each_member's_sign": {"agree": 3, "disagree": 0}, "on_each_pair's_order": {"agree": 3, "disagree": 0}, "mean_difference": -0.0967, "mean_absolute_difference_as_percent_of_the_mean_size": 2.0, "mean_absolute_difference_in_changes_between_members_as_percent_of_their_mean_size": 29.6}, "r²SCAN-D4 against ωB97M-V": {"on_each_member's_sign": {"agree": 3, "disagree": 0}, "on_each_pair's_order": {"agree": 2, "disagree": 0, "too_close_to_tell": 1}, "mean_difference": -0.253, "mean_absolute_difference_as_percent_of_the_mean_size": 4.0, "mean_absolute_difference_in_changes_between_members_as_percent_of_their_mean_size": 52.6}, "B2GP-PLYP-D3(BJ) against ωB97M-V": {"on_each_member's_sign": {"agree": 3, "disagree": 0}, "on_each_pair's_order": {"agree": 2, "disagree": 1}, "mean_difference": 0.03, "mean_absolute_difference_as_percent_of_the_mean_size": 3.0, "mean_absolute_difference_in_changes_between_members_as_percent_of_their_mean_size": 42.8}, "CCSD(T) against ωB97M-V": {"on_each_member's_sign": {"agree": 3, "disagree": 0}, "on_each_pair's_order": {"agree": 3, "disagree": 0}, "mean_difference": -0.107, "mean_absolute_difference_as_percent_of_the_mean_size": 1.1, "mean_absolute_difference_in_changes_between_members_as_percent_of_their_mean_size": 15.8}}}, {"quantity": "the adiabatic ionisation energy, in eV", "methods_and_checks": ["Single points in PySCF, in a triple-zeta basis with diffuse functions (quadruple zeta for CCSD(T)), on ωB97X-D3(BJ) structures, with a shared spin–orbit shift and, unless the value is vertical, zero-point energy. A member may never have been made. Each ion has the lowest form that any start reached. Other isomers weren't searched for, and may lie lower. The check that follows covers only the members that are marked as within it. On 23 measured adiabatic ionisation energies of transition metals' compounds (small oxides, carbonyls, Cp compounds and three monofluorides), ωB97M-V is off by a mean of 0.22 eV (2.9%), which passes the limit of 5% that was set beforehand, as do its trends."], "members": [{"member": "RhO", "ωB97M-V": 8.6, "PBE0-D3(BJ)": 8.74, "r²SCAN-D4": 8.84, "B2GP-PLYP-D3(BJ)": 8.68, "CCSD(T)": 8.64}, {"member": "RhOBr", "note": "The doublet of RhOBr⁺ lies too close to its quartet to be sure of its spin.", "ωB97M-V": 9.81, "PBE0-D3(BJ)": 9.65, "r²SCAN-D4": 9.43, "B2GP-PLYP-D3(BJ)": 9.79, "CCSD(T)": 9.76}, {"member": "RhOBr2", "ωB97M-V": 10.14, "PBE0-D3(BJ)": 9.83, "r²SCAN-D4": 9.55, "B2GP-PLYP-D3(BJ)": 9.77, "CCSD(T)": 9.9}], "agreement": {"margin": 0.05, "all methods": {"on_each_member's_sign": {"agree": 3, "disagree": 0}, "on_each_pair's_order": {"agree": 2, "disagree": 0, "too_close_to_tell": 1}}, "PBE0-D3(BJ) against ωB97M-V": {"on_each_member's_sign": {"agree": 3, "disagree": 0}, "on_each_pair's_order": {"agree": 3, "disagree": 0}, "mean_difference": -0.11, "mean_absolute_difference_as_percent_of_the_mean_size": 2.1, "mean_absolute_difference_in_changes_between_members_as_percent_of_their_mean_size": 29.2}, "r²SCAN-D4 against ωB97M-V": {"on_each_member's_sign": {"agree": 3, "disagree": 0}, "on_each_pair's_order": {"agree": 3, "disagree": 0}, "mean_difference": -0.243, "mean_absolute_difference_as_percent_of_the_mean_size": 4.2, "mean_absolute_difference_in_changes_between_members_as_percent_of_their_mean_size": 53.9}, "B2GP-PLYP-D3(BJ) against ωB97M-V": {"on_each_member's_sign": {"agree": 3, "disagree": 0}, "on_each_pair's_order": {"agree": 2, "disagree": 0, "too_close_to_tell": 1}, "mean_difference": -0.103, "mean_absolute_difference_as_percent_of_the_mean_size": 1.6, "mean_absolute_difference_in_changes_between_members_as_percent_of_their_mean_size": 29.2}, "CCSD(T) against ωB97M-V": {"on_each_member's_sign": {"agree": 3, "disagree": 0}, "on_each_pair's_order": {"agree": 3, "disagree": 0}, "mean_difference": -0.0833, "mean_absolute_difference_as_percent_of_the_mean_size": 1.2, "mean_absolute_difference_in_changes_between_members_as_percent_of_their_mean_size": 18.2}}}, {"quantity": "the adiabatic electron affinity, in eV", "methods_and_checks": ["Single points in PySCF, in a triple-zeta basis with diffuse functions (quadruple zeta for CCSD(T)), on ωB97X-D3(BJ) structures, with a shared spin–orbit shift and, unless the value is vertical, zero-point energy. A member may never have been made. Each ion has the lowest form that any start reached. Other isomers weren't searched for, and may lie lower. The check that follows covers only the members that are marked as within it. On 36 measured adiabatic electron affinities of transition metals' compounds (mostly oxides and carbonyls, with only two halides), ωB97M-V is off by a mean of 0.20 eV (9.8%), which passes the limit of 12% that was set beforehand, as do its trends."], "members": [{"member": "RhO", "note": "It's within the check. ωB97M-V's adiabatic electron affinity is 0.38 eV (24%) below the measured value that our check had for this molecule. CCSD(T) is within 0.02 eV of it. ωB97M-V is 0.36 eV from CCSD(T) for this value, so the main value is unsure. Its own record has more doubts.", "ωB97M-V": 1.2, "PBE0-D3(BJ)": 1.31, "r²SCAN-D4": 1.53, "B2GP-PLYP-D3(BJ)": 1.45, "CCSD(T)": 1.56}, {"member": "RhOBr", "ωB97M-V": 3.06, "PBE0-D3(BJ)": 2.92, "r²SCAN-D4": 2.78, "B2GP-PLYP-D3(BJ)": 2.84, "CCSD(T)": 2.96}, {"member": "RhOBr2", "ωB97M-V": 3.66, "PBE0-D3(BJ)": 3.42, "r²SCAN-D4": 3.23, "B2GP-PLYP-D3(BJ)": 3.31, "CCSD(T)": 3.47}], "agreement": {"margin": 0.05, "all methods": {"on_each_member's_sign": {"agree": 3, "disagree": 0}, "on_each_pair's_order": {"agree": 3, "disagree": 0}}, "PBE0-D3(BJ) against ωB97M-V": {"on_each_member's_sign": {"agree": 3, "disagree": 0}, "on_each_pair's_order": {"agree": 3, "disagree": 0}, "mean_difference": -0.09, "mean_absolute_difference_as_percent_of_the_mean_size": 6.2, "mean_absolute_difference_in_changes_between_members_as_percent_of_their_mean_size": 14.2}, "r²SCAN-D4 against ωB97M-V": {"on_each_member's_sign": {"agree": 3, "disagree": 0}, "on_each_pair's_order": {"agree": 3, "disagree": 0}, "mean_difference": -0.127, "mean_absolute_difference_as_percent_of_the_mean_size": 13.1, "mean_absolute_difference_in_changes_between_members_as_percent_of_their_mean_size": 30.9}, "B2GP-PLYP-D3(BJ) against ωB97M-V": {"on_each_member's_sign": {"agree": 3, "disagree": 0}, "on_each_pair's_order": {"agree": 3, "disagree": 0}, "mean_difference": -0.107, "mean_absolute_difference_as_percent_of_the_mean_size": 10.4, "mean_absolute_difference_in_changes_between_members_as_percent_of_their_mean_size": 24.4}, "CCSD(T) against ωB97M-V": {"on_each_member's_sign": {"agree": 3, "disagree": 0}, "on_each_pair's_order": {"agree": 3, "disagree": 0}, "mean_difference": 0.0233, "mean_absolute_difference_as_percent_of_the_mean_size": 8.2, "mean_absolute_difference_in_changes_between_members_as_percent_of_their_mean_size": 22.4}}}, {"quantity": "the peak of the total cross section for ionisation by electrons, in Å²", "methods_and_checks": ["The binary-encounter-Bethe (BEB) model, on PySCF's Hartree–Fock orbitals with its threshold moved to DFT's ionisation energy, or on G₀W₀'s levels from ωB97X-D3(BJ). Both have core potentials beyond Ne. On 1 measured peak cross section of a transition metal's compound, BEB on Hartree–Fock's levels is off by 0.30 Å² (2.0%), but that is too few to judge."], "members": [{"member": "RhO", "BEB on Hartree–Fock's levels": 7.37, "BEB on G₀W₀'s levels": 8.58}, {"member": "RhOBr", "BEB on Hartree–Fock's levels": 9.84, "BEB on G₀W₀'s levels": 11.3}, {"member": "RhOBr2", "BEB on Hartree–Fock's levels": 12.6, "BEB on G₀W₀'s levels": 14.8}], "agreement": {"BEB on G₀W₀'s levels against BEB on Hartree–Fock's levels": {"on_each_member's_sign": {"agree": 3, "disagree": 0}, "on_each_pair's_order": {"agree": 3, "disagree": 0}, "mean_difference": 1.62, "mean_absolute_difference_as_percent_of_the_mean_size": 16.3, "mean_absolute_difference_in_changes_between_members_as_percent_of_their_mean_size": 18.9}}}, {"quantity": "the mean static electronic polarisability, in Å³", "methods_and_checks": ["ωB97M-V without its VV10 term, in PySCF, with all electrons in x2c-TZVPPall and diffuse functions. The polarisability is the electronic part alone, from the dipole in small static fields. The check that follows covers only the members that are marked as within it. On 16 measured polarisabilities (of hydrides, halides, three metallocenes and OsO4), ωB97M-V is off by a mean of 0.31 Å³ (3.6%), which passes the limit of 6% that was set beforehand, as do its trends."], "members": [{"member": "RhO", "ωB97M-V": 5.6}, {"member": "RhOBr", "ωB97M-V": 9.18}, {"member": "RhOBr2", "ωB97M-V": 13.0}]}]}